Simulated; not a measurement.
{"formula": "Li3Tm3ZrSe8", "space_group": "R-3m", "property": "refractive index and optical absorption", "method": {"name": "r²SCAN by independent particles, moved to HSE06's gap, without excitons, local fields, phonons or spin–orbit coupling", "program": "our DFT code", "known_error": "We have no test with 4f electrons held in the core, and in our tests on 54 other crystals with direct gaps over 1.2 eV, it missed the refractive index measured below the gap by 3% on average."}, "notes": ["The 4f electrons of Tm are held in the core, so every transition from or to them is missing, and the real crystal can absorb light below these onsets.", "The onsets share the error of HSE06's gap. In our tests on six semiconductors with 4f electrons in the core, HSE06's gap was narrower than the measured one, mostly an edge of absorption, by 0.35 eV on average and by up to 0.6.", "The remaining notes are on the crystal's structure and ground state.", "Tm is calculated as trivalent, with its 4f electrons held in the core, so their moment and levels are left out. Its PAW file is pslibrary's, regenerated with an added f projector that was set by agreement with VASP.", "Tm's empty 4f level may really lie below the conduction band, and narrow the gap.", "The gap in r²SCAN is typically 20 to 30% too narrow, by our tests."], "caution": "Some of these results are doubtful; see the notes after them.", "values": {"refractive_index_at_long_wavelengths": 2.57, "electronic_permittivity": 6.6, "refractive_index_at_589_nm": 2.9, "refractive_index_at_589_nm_by_polarisation": {"across c": 3.01, "along c": 2.66}, "birefringence_at_long_wavelengths": 0.185, "birefringence_at_589_nm": 0.344, "abbe_number": null, "onset_of_direct_absorption_at_1_per_μm_eV": 2.13, "onset_above_band_gap_eV": 0.14, "onset_of_direct_absorption_at_10_per_μm_eV": 2.87, "direct_absorption_at_589_nm_per_μm": 0.79, "efficiency_of_an_ideal_solar_cell_0.5_μm_thick_by_direct_absorption_percent": 18.5}, "structure": {"cell": {"a": 7.949, "c": 19.408}, "sites": [["Li", "9d", 0.5, 0, 0.5], ["Tm", "9e", 0.5, 0, 0], ["Zr", "3a", 0, 0, 0], ["Se", "6c", 0, 0, 0.2502], ["Se", "18h", 0.1612, 0.8388, 0.0807]], "relaxed_in": "r²SCAN", "starting_structure": "a calculated one from the Alexandria database"}, "ground_state": {"method": "r²SCAN", "program": "our DFT code", "energy_above_hull_meV_per_atom": 4, "magnetic_order_without_4f_moments": "none"}, "notes_on_the_results": {"notes": ["Every transition is moved up by 0.42 eV, which makes the least direct gap 2.02 eV, as in HSE06. That is also its band gap, to within 0.02 eV.", "The transition across r²SCAN's least direct gap, at Γ, is weak: its Kane energy 2|p|²/m is 0.18 eV, as a mean over polarisations (0.16 across c and 0.23 along c). That is summed over the 3 transitions within about 0.03 eV of the lowest. The first transition at that point whose mean Kane energy is 1 eV or more lies 1.20 eV higher.", "Some polarisation reaches 1 per μm at 2.11 eV, and at 2.32 eV all of them do, a spread of 0.21 eV. By axis, it is first reached at 2.11 eV across c and 2.32 eV along c.", "Up to 9 eV, the mean ε₂, smoothed by 0.1 eV, has peaks of 6.8 at 3.4 eV and 9.2 at 6.8 eV.", "Light of 589 nm lies above the direct gap, so the index there is the real part of a complex one, which we haven't tested and which can change fast with the wavelength. The mean index rises by 0.2781 from 656 to 486 nm, for an Abbe number of 6.8, which doesn't count, since the crystal absorbs at or near those wavelengths.", "Sunlight (AM1.5G) offers 14.6 mA/cm² above the band gap of 2.00 eV, of which a film 500 nm thick on a mirror, with no reflection at its front, absorbs 11.9. With only the radiative loss of a perfect absorber with that gap, a film's efficiency would be 18.5%."]}, "run_times": {"this_property": ["Our DFT code, HSE06 single point with band energies (15 atoms, 3×3×3 k-mesh, bands at 4 k-points): 2.0 min on 16 vCPUs (Intel Xeon).", "Our DFT code, r²SCAN single point with independent-particle optics (15 atoms, 4×4×4 k-mesh, 177 bands, k·p interpolation between the k-points): 1.8 min on 4 vCPUs (Intel Xeon).", "Our DFT code, r²SCAN single point with independent-particle optics (15 atoms, 4×4×4 k-mesh, 1 k-point for the optics, 46 empty bands): 35 s on 4 vCPUs (Intel Xeon).", "Together these used 41 vCPU-minutes."]}}